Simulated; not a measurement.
{"formula": "C28H24N6", "space_group": "P-1", "property": "band gap", "method": {"name": "HSE06, without phonons or spin–orbit coupling, but for the values that name the coupling", "program": "dft", "known_error": ""}, "notes": ["HSE06's band edges were sought on its k-mesh, at points where the ground state's bands lie at or near their edges, and where its own levels pointed to a narrower gap. So a place that symmetry doesn't fix is usually taken from those bands, and is only rough.", "Coordinates of k are in the reciprocal axes of the conventional cell."], "values": {"band_gap_eV": 3.88, "gap_type": "indirect, but nearly direct", "valence_top_at": "near k = (−0.04, 0.35, 0.29)", "conduction_bottom_at": "zone-boundary point k = (0, 0.5, 0.5)", "least_direct_gap_eV": 3.89, "least_direct_gap_at": "zone-boundary point k = (0, 0.5, 0.5)", "band_gap_with_spin_orbit_eV": 3.88}, "structure": {"cell": {"a": 6.632, "b": 9.229, "c": 9.694, "alpha": 70.27, "beta": 70.25, "gamma": 89.17}, "sites": [["C", "2i", 0.005, 0.2413, 0.0649], ["C", "2i", 0.0434, 0.1533, 0.3156], ["C", "2i", 0.035, 0.7411, 0.7913], ["C", "2i", 0.1253, 0.1249, 0.0324], ["C", "2i", 0.1357, 0.6114, 0.7519], ["C", "2i", 0.1701, 0.3007, 0.6164], ["C", "2i", 0.1976, 0.0276, 0.146], ["C", "2i", 0.186, 0.4196, 0.6718], ["C", "2i", 0.3377, 0.2087, 0.6004], ["C", "2i", 0.3657, 0.4421, 0.7121], ["C", "2i", 0.4626, 0.6465, 0.3084], ["C", "2i", 0.465, 0.5807, 0.9743], ["C", "2i", 0.4805, 0.7641, 0.3644], ["C", "2i", 0.4811, 0.6429, 0.8032], ["H", "2i", -0.011, 0.8388, 0.5699], ["H", "2i", 0.0482, 0.6788, 0.0234], ["H", "2i", 0.0326, 0.2842, 0.5848], ["H", "2i", 0.1656, 0.1121, 0.9195], ["H", "2i", 0.2933, 0.9355, 0.1243], ["H", "2i", 0.3009, 0.5798, 0.052], ["H", "2i", 0.33, 0.1148, 0.5579], ["H", "2i", 0.3202, 0.6234, 0.2846], ["H", "2i", 0.3523, 0.8379, 0.3803], ["H", "2i", 0.358, 0.3668, 0.2722], ["H", "2i", 0.4325, 0.3371, 0.0121], ["H", "2i", 0.4571, 0.7654, 0.7682], ["N", "2i", 0.0462, 0.5276, 0.6965], ["N", "2i", 0.1563, 0.0401, 0.2861], ["N", "2i", 0.3275, 0.5639, 0.7665]], "relaxed_in": "r²SCAN+rVV10", "starting_structure": "a measured one from the Crystallography Open Database"}, "ground_state": {"method": "r²SCAN+rVV10", "program": "dft", "energy_above_hull_meV_per_atom": 180, "band_gap_eV": 3.16, "magnetic_order": "none"}, "notes_on_the_results": {"notes": ["At their nearest, the two edges' k-points lie 0.15 Å⁻¹ apart.", "Spin–orbit coupling doesn't change the gap in r²SCAN on this structure, and so is taken not to change HSE06's.", "The remaining notes are on the crystal's structure and ground state.", "Its volume ends 6% smaller than in the measured structure from which it began. The calculation leaves out thermal and zero-point expansion."]}, "run_times": {"this_property": ["HSE06 single point with band energies (58 atoms, 12 k-points, bands at 7 k-points): 25 s on 16 vCPUs (AMD EPYC).", "r²SCAN single point, 2 runs (58 atoms): 10 s (24 k-points) and 17 s (80 k-points) on 16 vCPUs (AMD EPYC).", "r²SCAN single point with band energies, 2 runs (58 atoms, 24 k-points): 16 s (bands at 60 k-points) and 31 s (bands at 117 k-points) on 16 vCPUs (AMD EPYC).", "r²SCAN+SOC single point with band energies (58 atoms, 24 k-points, with a search for the band edges over many further k-points): 23 s on 16 vCPUs (AMD EPYC).", "Together these used 33 vCPU-minutes.", "Of these, the runs added for a study of the band edges with spin–orbit coupling (methods run: r²SCAN, r²SCAN+SOC) used 26 vCPU-minutes.", "A calculation may also rest on runs that weren't added for it."]}}